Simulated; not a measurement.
{"formula": "MnAl2Sb2(PO4)6", "space_group": "P2_1/c", "property": "band gap", "method": {"name": "HSE06, without phonons or spin–orbit coupling, but for the values that name the coupling", "program": "dft"}, "notes": ["Excitations within a partly filled d shell can absorb light far below this gap.", "That is with the moments along c, and is only an estimate, since a magnet's band edges may be other states in the two methods.", "The remaining notes are on the crystal's structure and ground state.", "r²SCAN+U can choose the wrong magnetic order, or give one to a crystal that really has none."], "caution": "The crystal's structure or ground state is in some doubt; see the notes after the results.", "values": {"band_gap_eV": 4.2, "gap_type": "direct", "valence_top_at": "Γ", "conduction_bottom_at": "Γ", "least_direct_gap_eV": 4.2, "band_gap_with_spin_orbit_eV": 4.21, "sizes_of_the_largest_moments_within_atomic_spheres_μB": {"Mn": 4.34}}, "structure": {"cell": {"a": 11.989, "b": 8.471, "c": 8.487, "beta": 90.09}, "sites": [["Mn", "2a", 0, 0, 0], ["Al", "4e", 0.1396, 0.001, 0.7118], ["Sb", "4e", 0.3579, 0.5003, 0.7767], ["P", "4e", 0.101, 0.1479, 0.3582], ["P", "4e", 0.2408, 0.7115, 0.5007], ["P", "4e", 0.39, 0.1393, 0.6484], ["O", "4e", 0.0104, 0.0685, 0.2577], ["O", "4e", 0.0909, 0.1715, 0.8474], ["O", "4e", 0.0996, 0.1024, 0.5292], ["O", "4e", 0.1579, 0.6037, 0.4161], ["O", "4e", 0.1794, 0.6853, 0.1145], ["O", "4e", 0.2103, 0.0943, 0.275], ["O", "4e", 0.2834, 0.0794, 0.7159], ["O", "4e", 0.3108, 0.6939, 0.8807], ["O", "4e", 0.3313, 0.6074, 0.5791], ["O", "4e", 0.4043, 0.1803, 0.1525], ["O", "4e", 0.4043, 0.1015, 0.472], ["O", "4e", 0.4874, 0.0683, 0.7431]], "relaxed_in": "r²SCAN+U (U = 1.7 eV on Mn)", "starting_structure": "a calculated one from the Alexandria database"}, "ground_state": {"method": "r²SCAN+U", "program": "dft", "energy_above_hull_meV_per_atom": 5, "band_gap_eV": 3.15, "band_gap_with_spin_orbit_eV": 3.15, "magnetic_order": "ferromagnetic", "kind_of_order_is_decided_in_this_method": false}, "notes_on_the_results": {"notes": ["Both edges belong to the majority spin.", "The gap with spin–orbit coupling is HSE06's, plus the 0.01 eV that the coupling adds to the gap in r²SCAN+U on this structure.", "The remaining notes are on the crystal's structure and ground state.", "The crystal lies 5 meV per atom above another structure of this formula, one from the Materials Project in space group R-3.", "The magnetic order is undecided, since the lowest states are too close to rank with confidence.", "The gap depends on the order: in r²SCAN+U and on the same k-points, another state, with opposed spins and no net moment, has a gap that is 0.12 eV wider."], "on_the_method": {"known_error": "We have no test on such salts of divalent manganese, and in our tests on ten ionic halides without moments, to which it gave 4 to 6 eV, HSE06 was 1.1 to 2.6 eV narrower than the measured band gap."}}, "run_times": {"this_property": ["HSE06 single point with band energies (70 atoms, 8 k-points, bands at 4 k-points, spin-polarised): 2.2 min on 32 vCPUs (Intel Xeon)."]}}